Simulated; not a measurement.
{"formula": "LiH", "space_group": "Fm-3m", "property": "lattice thermal conductivity", "of": {"temperature_K": 300}, "method": {"name": "the phonons' Boltzmann equation with three-phonon, four-phonon and isotope scattering, and wave-like tunnelling between branches, on forces from r²SCAN", "program": "The DFT code, phono3py 4.13 and FourPhonon 1.3, with our own scripts for the force constants", "known_error": "In our test of r²SCAN near 300 K on 44 crystals that are bonded in three dimensions, it lay typically 13% above single crystals' measured values and 50% above polycrystals', and one in ten was off by a factor of 2. None of those was a metal or a magnet, or held hydrogen."}, "notes": ["The conductivity is a mean over directions, for the perfect lattice as it is at 0 K, whether or not that survives to this temperature.", "The force constants were fitted to the forces in 72 randomly displaced supercells, with Born charges found by perturbation theory with r²SCAN.", "The strongest bonds set the cubic forces' share, which says little of a loosely held atom.", "The carriers' medians are weighted by the heat that each mode carries, and that of the free path needn't be the product of the other two. These medians follow whichever modes still carry the heat, so more scattering can raise them.", "Branches are counted from the lowest at each wavevector.", "The phonons' mesh has 9,261 wavevectors, and a listed mode's share of the heat is that of all its equivalent wavevectors together. The modes nearest Γ also stand for the longer waves that the mesh misses, so their shares, and those of the lowest frequencies, depend on the mesh. The four-phonon rates are sampled at random, so the lifetime and share of a mode that is scattered mostly that way can be far off.", "Tunnelling between branches is in the conductivity, and is left out of the shares of the heat and of the medians.", "The grains' walls are taken to scatter every phonon.", "Hydrogen's zero-point motion is large, and its effect on the force constants is left out. In our test, r²SCAN gave LiH 1.5 times its measured conductivity, and NaH 3 times a pressed pellet's.", "Wavevectors q are in the reciprocal axes of the conventional cell.", "The remaining notes are on the crystal's structure and ground state.", "The gap in r²SCAN is typically 20 to 30% too narrow, by our tests."], "caution": "The crystal's structure or ground state is in some doubt; see the notes after the results.", "values": {"conductivity_W_per_m_K": 23, "isotopically_pure_conductivity_W_per_m_K": 27, "conductivity_in_100_nm_grains_W_per_m_K": 16, "frequency_below_which_heat_is_carried_in_100_nm_grains_cm-1": {"50%": 242, "90%": 374}, "percent_of_heat_by_the_lowest_three_branches_in_100_nm_grains": 97, "lattice_thermal_diffusivity_mm2_per_s": 8.1, "isochoric_heat_capacity_MJ_per_m3_K": 2.77, "heat_carriers": {"median_free_path_nm": 23, "median_speed_km_per_s": 6.5, "median_lifetime_ps": 3.7, "percent_of_heat_capacity_that_carries_half_the_heat": 2.7}, "frequency_below_which_heat_is_carried_cm-1": {"50%": 207, "90%": 355}, "percent_of_heat_by_frequency_cm-1": {"0 to 100": 23, "100 to 150": 10, "150 to 200": 13, "200 to 250": 17, "250 to 300": 16, "300 to 350": 10, "350 to 400": 6, "400 to 450": 2, "over 450": 3}, "percent_of_heat_by_branch": {"1": 20, "2": 37, "3": 40, "4": 0, "5": 2, "6": 0}, "modes_that_carry_the_most_heat": [{"branch": 3, "at": "q = (1/21, 1/21, 1/21)", "equivalent_wavevectors": 8, "frequency_cm-1": 77, "speed_km_per_s": 11, "lifetime_ps": 36, "percent_of_heat": 8.1}, {"branch": 2, "at": "q = (2/21, 0, 0)", "equivalent_wavevectors": 6, "frequency_cm-1": 62, "speed_km_per_s": 7.7, "lifetime_ps": 37, "percent_of_heat": 2.8}, {"branch": 1, "at": "q = (2/21, 0, 0)", "equivalent_wavevectors": 6, "frequency_cm-1": 62, "speed_km_per_s": 7.7, "lifetime_ps": 37, "percent_of_heat": 2.8}, {"branch": 2, "at": "q = (2/21, 2/21, 0)", "equivalent_wavevectors": 12, "frequency_cm-1": 87, "speed_km_per_s": 7.5, "lifetime_ps": 16, "percent_of_heat": 1.8}, {"branch": 3, "at": "q = (1/7, 1/21, 1/21)", "equivalent_wavevectors": 24, "frequency_cm-1": 139, "speed_km_per_s": 10, "lifetime_ps": 4.6, "percent_of_heat": 1.8}, {"branch": 3, "at": "q = (1/7, 1/7, 1/21)", "equivalent_wavevectors": 24, "frequency_cm-1": 186, "speed_km_per_s": 10, "lifetime_ps": 5.4, "percent_of_heat": 1.8}, {"branch": 3, "at": "q = (5/21, 1/7, 1/21)", "equivalent_wavevectors": 48, "frequency_cm-1": 241, "speed_km_per_s": 9.2, "lifetime_ps": 3.2, "percent_of_heat": 1.7}, {"branch": 2, "at": "q = (4/21, 2/21, 0)", "equivalent_wavevectors": 24, "frequency_cm-1": 134, "speed_km_per_s": 6.8, "lifetime_ps": 10, "percent_of_heat": 1.6}], "heat_capacity_weighted_anharmonic_linewidth_percent_of_frequency": 2.7, "cubic_forces_at_classical_thermal_displacements_percent_of_harmonic": 20, "four_phonon_percent_of_heat_carrying_phonons_scattering": 15, "tunnelling_percent_of_conductivity": 1}, "measured": ["The measured thermal conductivity of the lattice is 15 W/(m K), at 300 K (quoted by Toher et al., arXiv:1407.7789, 2014).", "Defects scatter too, so a real sample's value tends to lie below a perfect crystal's.", "Measured: thermal conductivity 0.15 W/(cm K) (rocksalt, 298 K)."], "structure": {"cell": {"a": 4.005}, "sites": [["Li", "4a", 0, 0, 0], ["H", "4b", 0.5, 0.5, 0.5]], "relaxed_in": "r²SCAN", "starting_structure": "a measured one, of the deuterated compound, from the Crystallography Open Database"}, "ground_state": {"method": "r²SCAN", "program": "dft", "energy_above_hull_meV_per_atom": 0, "magnetic_order": "none"}, "notes_on_the_results": {"notes": ["The conductivity would be 21% higher without four-phonon scattering, and 4% lower in the relaxation-time approximation.", "Our own correction for the longest sound waves, which phono3py's mesh samples poorly, gives 8% of the conductivity.", "By the fitted force constants, the lowest optical mode at Γ is 606 cm⁻¹, with 87% of its kinetic energy on H and 13% on Li; and the lowest mode of the waves that double the cell, at L, is 276 cm⁻¹, moving the atoms mostly across the wavevector, with 100% of its kinetic energy on Li.", "A separate calculation of its harmonic spectrum, by frozen waves, found no imaginary mode at its own wavevectors.", "The remaining notes are on the crystal's structure and ground state.", "Its volume ends 5% smaller than in the measured structure from which it began, which is beyond the usual error."]}, "run_times": {"this_property": ["Drawing of randomly displaced supercells: 1 s on 4 vCPUs (AMD EPYC).", "r²SCAN single point, 72 runs: from 5 s (18 atoms, 32 k-points) to 13 s (32 atoms, 32 k-points) on 4 vCPUs (AMD EPYC), summing to 8.6 min.", "r²SCAN single point, 4 runs (30 atoms): from 5 s to 6 s (both of those: 60 k-points) on 16 vCPUs (AMD EPYC), summing to 23 s.", "r²SCAN DFPT permittivity and Born charges with their ground state (2 atoms, 8×8×8 k-mesh, 12×12×12 k-mesh for the density and further k-points of its own for the field's response): 8 s on 4 vCPUs (AMD EPYC).", "phono3py and FourPhonon, phonon Boltzmann transport with three-phonon scattering and randomly sampled four-phonon processes, after a fit of force constants to given forces (2 atoms, 9,261 three-phonon q-points): 2.8 min on 16 vCPUs (AMD EPYC).", "Together these used 86 vCPU-minutes."]}}